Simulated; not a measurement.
{"formula": "MnPd", "space_group": "P4/mmm", "property": "relaxed structure and ground state", "method": {"name": "r²SCAN+D4", "program": "dft", "in_general": "The crystal is relaxed with density functional theory in a plane-wave PAW code, using r²SCAN+D4, with spin. That is r²SCAN, a meta-GGA functional, with the D4 correction for dispersion forces. DFT starts from a learned potential's guess (PET-MAD or PET-OMat) where that lies near the starting structure, and from the starting structure too where the guess goes far. A few collinear magnetic orders are tried wherever a moment survives, and the relaxation keeps the starting symmetry unless such an order lowers it. All this is at 0 K, for perfectly ordered crystals, without zero-point energy, spin–orbit coupling or a Hubbard U. D4 adds an attraction between pairs of atoms, whose strength goes by their elements, their numbers of neighbours and their estimated charges, and a term for triples. For many elements the pairs' strength can change abruptly with the number of neighbours, which put steps of up to 40 meV per atom in the energies of their measured crystals as we scaled the cells. Such steps turned up with Be, Na, Mg, K, Ca, Cr, Mn, Fe, Co, Ni, Rb, Sr, Tc, Ru, Pd, In, Sn, Cs, Ba, Eu, Re, Os, Tl and Pb, though seldom with some of them. Smaller ones, of up to about 7 meV per atom, also turned up with some of the other elements, most often Mo and W.", "caveats": ["In our tests, without D4, r²SCAN made most magnetic metals' net moments too large, a few by over half. A weak moment can be several times too large, and even a large one may not be real."]}, "notes": ["In our tests, without D4, r²SCAN made most magnetic metals' net moments too large, a few by over half. A weak moment can be several times too large, and even a large one may not be real.", "The dispersion term of r²SCAN+D4 can change abruptly with an atom's number of neighbours. As we scaled measured crystals' cells, this put steps of up to 36 meV per atom in the energies of some with Mn, and of up to 23 meV per atom in the energies of some with Pd. We didn't check this crystal or its elements' references for such a step. One could make its cell and energy wrong."], "values": {"volume_Å3_per_atom": 14.57, "density_g_per_cm3": 9.2, "formation_energy_eV_per_atom": -0.542, "band_gap_eV": 0.0, "magnetic_order": "antiferromagnetic", "net_spin_moment_μB_per_formula_unit": 0.0, "largest_atomic_spin_moment_μB": 4.1}, "structure": {"cell": {"a": 2.837, "c": 3.62}, "sites": [["Mn", "1a", 0, 0, 0], ["Pd", "1d", 0.5, 0.5, 0.5]], "relaxed_in": "r²SCAN+D4", "starting_structure": "a calculated one from the Materials Project", "before_relaxation": {"space_group": "Pm-3m", "cell": {"a": 3.11}, "sites": [["Mn", "1a", 0, 0, 0], ["Pd", "1b", 0.5, 0.5, 0.5]]}}, "measured": ["Measured at an unlisted temperature: a = 2.877 Å and c = 3.585 Å (Philosophical Magazine, Serie 8 16, 1063, 1967; COD 1522067). The relaxed volume is 1.8% smaller."], "notes_on_the_results": {"notes": ["Relaxed MnPd: space group P4/mmm, 2 atoms in the primitive cell, 14.57 Å³ per atom, 9.20 g/cm³", "The crystal began in space group Pm-3m with 2 atoms in the primitive cell, and lost some of that symmetry.", "Neighbours: Mn has 8 Pd at 2.70 Å and 4 Mn at 2.84 Å [cuboctahedron]. Pd has 8 Mn at 2.70 Å and 4 Pd at 2.84 Å [cuboctahedron].", "Formation energy: −0.542 eV per atom, from antiferromagnetic δ-Mn (space group Im-3m, not its usual form) and fcc Pd (space group Fm-3m, ferromagnetic in r²SCAN+D4, unlike the real metal; the moments lower it by about 10 meV per atom).", "Magnetism: antiferromagnetic, with no net moment. Spins are opposed in all of the Mn–Mn pairs at 2.84 Å and in none at 3.62 Å. The spins form alternating (110) layers, 2.0 Å apart. The moments within atomic spheres, whose radii are about 0.4 of each atom's shortest bond and so grow with it, are Mn ±4.10 μB.", "This is the lowest state found from six collinear starts. On the structure relaxed from parallel spins, rougher runs with fewer k-points give the states these energies in meV per Mn, by the share of Mn–Mn pairs that are opposed: all at 3.10 Å, −7.9; parallel, 0; this order (2/3 at 3.10 Å), +6.1; half at 3.10 Å, +8.9. With each relaxed and with the full k-points, this state lies 176 meV per Mn below parallel spins. The order that is lowest in the list ends 163 meV per Mn above this one. The list leaves out further states, from +17.8 up.", "This order ends lower than in the list, after a relaxation that strains the crystal by up to 15.4%.", "Band gap (r²SCAN+D4): none, so it is a metal. Its electrons could fill whole bands, but these overlap the next by at least 1.78 eV. The density of states at the Fermi level, averaged over about 0.1 eV, is 0.11 per eV per atom."]}, "run_times": {"this_calculation": ["r²SCAN+D4 single point, 8 runs (spin-polarised): from 2 s (2 atoms, 500 k-points) to 42 s (8 atoms, 512 k-points, light settings) on 4 vCPUs, summing to 1.7 min.", "r²SCAN+D4 relaxation, 4 runs (spin-polarised): from 29 s (2 atoms, 3,456 k-points, 4 steps) to 40 s (2 atoms, 6,750 k-points, 4 steps) on 4 vCPUs, summing to 2.2 min.", "r²SCAN+D4 relaxation, 2 runs (4 atoms, spin-polarised, 4 steps): 11 s (15×15×15 k-mesh) and 29 s (3,528 k-points) on 16 vCPUs (Intel Xeon).", "r²SCAN+D4 single point with band energies (4 atoms, 3,528 k-points, bands at 328 k-points, spin-polarised): 18 s on 16 vCPUs (Intel Xeon).", "Together these used 31 vCPU-minutes."]}}